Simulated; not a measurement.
{"formula": "CuRh(SO4)2", "space_group": "C2/m", "property": "phonon spectrum", "method": {"name": "harmonic phonons by finite displacements in r²SCAN", "program": "Our DFT code for the forces and phonopy 4.13 for the interpolation, with our own scripts for the force constants and sums", "known_error": "In our tests of r²SCAN, 11 of 136 crystals with a measured structure had an imaginary mode, and in 7 crystals whose lowest mode was at 20i to 73i cm⁻¹, VASP's lay within 9 cm⁻¹ of it."}, "notes": ["The electrons are smeared by 0.15 eV, which weakens any anomaly that comes from the Fermi surface.", "The zone's boundary is listed only where a wave doubles the cell.", "The forces are those of its calculated ferrimagnetic order at 0 K.", "r²SCAN can invent an imaginary mode in a magnetic metal: in our test it gave a stable ferromagnet (hcp Co) a large one, in two programs.", "The k-points can move a metal's low modes far: in our tests a denser mesh raised one by half in one metal, and made a large imaginary one real in another.", "The spectrum is that of this magnetic state, and weak moments that the real metal lacks could hide an instability.", "A negative frequency is an imaginary one.", "Wavevectors q are in the reciprocal axes of the conventional cell.", "The remaining notes are on the crystal's structure and ground state.", "r²SCAN binds monovalent Cu in oxides too weakly against divalent Cu and the metal, by about 0.1 eV for each Cu atom in our test against measurement. So it makes Cu₂O unstable against CuO and Cu, though the real one is stable.", "Without a U, r²SCAN can turn an insulating oxide or halide with moments into a metal.", "r²SCAN can give a metal moments that are too large, or that the real one lacks, and can choose the wrong order."], "caution": "Some of these results are doubtful; see the notes after them.", "values": {"has_imaginary_modes": null, "highest_frequency_cm-1": 1213, "optical_frequencies_at_gamma_cm-1": [55, 106, 129, 143, 154, 163, 206, 209, 214, 265, 265, 268, 304, 306, 404, 430, 457, 471, 479, 555, 559, 583, 588, 661, 665, 928, 930, 934, 936, 1035, 1072, 1165, 1199], "frequencies_at_zone_boundary_cm-1": {"q = (1/2, 1/2, 1/2)": [-15, 73, 102, 105, 120, 131, 156, 157, 179, 190, 211, 228, 245, 253, 261, 297, 318, 351, 425, 446, 450, 500, 557, 562, 579, 596, 663, 670, 862, 925, 932, 948, 1034, 1075, 1179, 1191], "q = (0, 0, 1/2)": [41, 42, 54, 90, 96, 118, 131, 142, 159, 170, 217, 233, 269, 271, 288, 291, 325, 399, 452, 453, 457, 472, 552, 562, 582, 588, 660, 672, 927, 928, 933, 940, 1035, 1074, 1186, 1189], "q = (1, 0, 1/2)": [53, 102, 111, 117, 128, 130, 153, 157, 164, 174, 201, 238, 239, 248, 265, 310, 312, 352, 446, 448, 460, 487, 550, 563, 589, 598, 663, 683, 919, 934, 934, 949, 1055, 1058, 1166, 1213], "q = (1, 0, 0)": [53, 80, 83, 115, 128, 131, 142, 177, 190, 193, 198, 203, 216, 267, 279, 280, 317, 377, 431, 434, 472, 498, 543, 568, 589, 600, 663, 680, 904, 937, 942, 947, 1053, 1058, 1172, 1203], "q = (1/2, 1/2, 0)": [68, 69, 91, 101, 114, 140, 144, 165, 167, 190, 203, 209, 238, 261, 286, 289, 311, 368, 424, 440, 458, 500, 559, 563, 577, 599, 653, 675, 855, 927, 929, 955, 1038, 1073, 1179, 1187]}, "dispersion_cm-1": {"(ζ, 0, 0)": {"ζ = 0": [0, 0, 0, 55, 106, 129, 143, 154, 163, 206, 209, 214, 265, 265, 268, 304, 306, 404, 430, 457, 471, 479, 555, 559, 583, 588, 661, 665, 928, 930, 934, 936, 1035, 1072, 1165, 1199], "ζ = 1/6*": [-5, 22, 41, 55, 107, 128, 143, 154, 160, 208, 213, 213, 258, 258, 275, 299, 317, 398, 433, 455, 468, 481, 556, 558, 581, 591, 661, 667, 927, 929, 936, 936, 1034, 1074, 1166, 1199], "ζ = 1/2*": [35, 56, 59, 98, 107, 130, 142, 157, 168, 199, 215, 216, 238, 252, 286, 295, 348, 356, 445, 451, 452, 489, 551, 562, 581, 599, 662, 674, 916, 936, 938, 940, 1034, 1076, 1168, 1200], "ζ = 1": [53, 80, 83, 115, 128, 131, 142, 177, 190, 193, 198, 203, 216, 267, 279, 280, 317, 377, 431, 434, 472, 498, 543, 568, 589, 600, 663, 680, 904, 937, 942, 947, 1053, 1058, 1172, 1203]}, "(0, ζ, 0)": {"ζ = 0": [0, 0, 0, 55, 106, 129, 143, 154, 163, 206, 209, 214, 265, 265, 268, 304, 306, 404, 430, 457, 471, 479, 555, 559, 583, 588, 661, 665, 928, 930, 934, 936, 1035, 1072, 1165, 1199], "ζ = 1/2*": [70, 81, 87, 91, 114, 131, 135, 166, 167, 197, 209, 220, 231, 257, 276, 306, 323, 342, 427, 443, 456, 499, 556, 564, 588, 591, 664, 665, 861, 928, 928, 950, 1047, 1064, 1181, 1186], "ζ = 1": [53, 80, 83, 115, 128, 131, 142, 177, 190, 193, 198, 203, 216, 267, 279, 280, 317, 377, 431, 434, 472, 498, 543, 568, 589, 600, 663, 680, 904, 937, 942, 947, 1053, 1058, 1172, 1203]}, "(0, 0, ζ)": {"ζ = 0": [0, 0, 0, 55, 106, 129, 143, 154, 163, 206, 209, 214, 265, 265, 268, 304, 306, 404, 430, 457, 471, 479, 555, 559, 583, 588, 661, 665, 928, 930, 934, 936, 1035, 1072, 1165, 1199], "ζ = 1/4*": [20, 32, 52, 59, 113, 114, 140, 153, 153, 186, 219, 222, 266, 267, 280, 296, 318, 402, 437, 457, 466, 476, 553, 561, 582, 588, 660, 669, 927, 929, 933, 938, 1035, 1073, 1173, 1197], "ζ = 1/2": [41, 42, 54, 90, 96, 118, 131, 142, 159, 170, 217, 233, 269, 271, 288, 291, 325, 399, 452, 453, 457, 472, 552, 562, 582, 588, 660, 672, 927, 928, 933, 940, 1035, 1074, 1186, 1189]}}, "density_of_states": {"bin_width_cm-1": 100, "percent_of_modes": [9, 20, 16, 6, 11, 11, 6, 0, 2, 9, 6, 5, 1], "percent_imaginary": "<0.1"}, "mean_frequency_cm-1": null, "zero_point_energy_meV_per_atom": null, "vibrational_entropy_J_per_K_mol_atoms": null, "isochoric_heat_capacity_J_per_K_mol_atoms": null}, "structure": {"cell": {"a": 7.917, "b": 5.244, "c": 6.67, "beta": 92.64}, "sites": [["Cu", "2a", 0, 0, 0], ["Rh", "2c", 0, 0, 0.5], ["S", "4i", 0.3461, 0, 0.2664], ["O", "4i", 0.241, 0, 0.0817], ["O", "4i", 0.2524, 0, 0.4526], ["O", "8j", 0.0417, 0.268, 0.7323]], "relaxed_in": "r²SCAN", "starting_structure": "a calculated one, made by putting other elements into a structure from the Materials Project or the Crystallography Open Database and relaxing it with the learned potential PET-OMat"}, "ground_state": {"method": "r²SCAN", "program": "our DFT code", "energy_above_hull_meV_per_atom": 40, "magnetic_order": "ferrimagnetic", "kind_of_order_is_decided_in_this_method": false}, "notes_on_the_results": {"notes": ["The force constants are from frozen waves at 6 distinct wavevectors, on a superlattice that is at least 9 Å across. The softest waves were calculated again with more k-points. One more wave was calculated, where the interpolation was imaginary.", "It isn't settled whether any mode is imaginary. The lowest calculated mode is 15i cm⁻¹ at q = (1/2, 1/2, 1/2). That mode's stiffness is within the calculation's noise of zero. It has 51% of its kinetic energy on O, 38% on Cu and 11% on S.", "The sums over the modes don't count as values, since they need every mode to be real, which is in doubt. With every imaginary mode taken as a real one of the same size, the sums over the zone give a mean frequency of 473 cm⁻¹, a zero-point energy of 88.0 meV per atom, and at 298 K an entropy of 18.1 and a heat capacity of 16.5 J/(K·mol of atoms). The lowest gap in the spectrum runs from 404 to 424 cm⁻¹.", "It's calculated as a metal, without LO–TO splitting, so if the real crystal has a gap, the top of each band of modes may be too low.", "The dispersion's lines are in the reciprocal axes of the conventional cell, and run from Γ up to the wave that doubles the primitive cell. A point with * is interpolated, which is least sure for the lowest branches, and can make a real mode imaginary. On a superlattice under 10 Å across, a low mode with * can be off by half or more, as one was in our test of HfVGe. Here the interpolation may well make the lowest modes too soft."]}, "run_times": {"this_property": ["Our DFT code, r²SCAN single point, 143 runs (spin-polarised): from 20 s (12 atoms, 480 k-points) to 8.0 min (72 atoms, 80 k-points) on 16 vCPUs, summing to 4.6 h.", "phonopy, phonon spectrum and thermal properties from given force constants (12 atoms): 2 s on 4 vCPUs (AMD EPYC).", "phonopy, phonon density of states from given force constants (12 atoms): 2 s on 4 vCPUs (AMD EPYC).", "phonopy, phonon dispersion from given force constants (12 atoms): 1 s on 4 vCPUs (AMD EPYC).", "Together these used 74 vCPU-hours."]}}